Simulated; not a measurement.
{"what": "The passage of one W atom through graphene with no defect, at 6% biaxial tension.", "series": ["Metals through graphene with no defect, at 6% biaxial tension (the metal changes)", "W through graphene with no defect, under biaxial tension (the strain changes)"], "method": "Plane-wave PAW DFT in our DFT code, with a smooth cutoff about 390 eV, Gaussian smearing of 0.05 eV, a dipole correction and a search for lower electronic states at each minimum and top. Structures, and every value that names no other method, are from r²SCAN+rVV10 on a shifted 2×2 k-mesh, at its own lattice constant. The values of HSE06+rVV10, rev-vdW-DF2, RPBE are single points at those structures, and not their own minima or saddles. HSE06's rVV10 has our DFT code's own fitted damping. RPBE has no dispersion. Each value under energies includes the change that r²SCAN+rVV10 gave on a shifted 4×4 k-mesh. The periodic cell is neutral, with one guest, and the sheet free-standing, with no substrate, metal film or field. Energies are static, with no zero-point or thermal terms, and with collinear spin and no spin–orbit coupling.", "search": "The learned potential PET-MAD-S 1.6 proposed the structures: it dropped the atom on up to ten spots of each face (or of one, where they're alike) and put it at 16 random places in the sheet, all within 2.3 Å of the cell's middle, and relaxed 6 ways through, of which 2 had their minima relaxed in DFT. The minima and tops given here were then relaxed in r²SCAN+rVV10, with every atom free and the cell fixed, the tops by a climbing elastic band. The atom was also dropped on any of the usual sites that those lacked in r²SCAN+rVV10 itself. The path is the lowest over all those hops, which may be joined through copies by symmetry. Hops that looked far lower than the highest weren't climbed. No path was tried on which the atom stays behind in place of one of the sheet's, so a lower route may exist. The landings and the path were chosen on the coarser k-mesh. In choosing the deepest minimum, one more within 0.15 eV of the lowest was also compared on the finer one.", "lab_check": "The barriers are unchecked, as we found no measured one for a metal's passage through a known opening. Against related measurements, mostly on supported sheets or bulk crystals, r²SCAN+rVV10 missed two of our marks. Taking a top under the free atom's energy plus 0.3 eV as passable, it gave 4 of 5 reported outcomes (3 of them inferred with DFT's help), but not the only one that was blocked, Au at bilayer silica. For K on graphene it gave a binding 46% (0.46 eV) stronger, and a height just over 7% lower, than those on graphite, against marks of 25% and 7%. It met our marks on 6 bond lengths in graphene's holes (1.2% off on average; 4 are EXAFS fits of N-doped carbon powders) and on adatoms' sites and magnetism (5 of 6 right, but not Co's site).", "known_errors": "The search can miss a lower path or minimum. A second one, with other random starts and twice the effort, moved 5 of 58 random cases' barriers by over 0.1 eV: one down by 0.4 eV (53%), and four up by 8 to 14%. Another learned potential led DFT to a barrier over 0.1 eV lower in 2 of 27 (by 4 to 5%), and to such a deeper minimum in 1 of 28 (by 7% of its binding). Cells about twice as large moved 10 barriers by 0.05 eV on average (1.5% of their mean, but 45% of the smallest), and their binding energies by up to 7%, though the cases that depend most on the k-mesh weren't among them. In 4 cases VASP, on the same structures, differed by up to 0.02 eV in the barrier (at most 8%) and up to 0.13 eV in the binding energy (29% of that one).", "definitions": "A minimum counts if the guest has pulled none of the sheet's atoms from its place, or else only where no other was found. A landing is the lowest such one that an atom dropped from that side relaxed into, which can lie within the sheet, or at which the proposed paths stopped at over 0.5 Å from the middle on that side, if the way from there has the same top. A barrier is the path's top over that landing, so it leaves out the energy to get away again afterwards. The binding energy is the free atom's and the empty sheet's, less that of the deepest minimum that counts, which needn't lie on the path. A height is over the sheet's middle plane, as that lies about the atom. The solid metal is bcc W.", "empty_sheet": {"cell": "C72", "unstrained_lattice_constant_A": 2.455, "faces_are_alike": true, "widest_straight_channel_radius_to_the_nuclei_A": 1.5, "buckling_A": 0.0, "cell_moment_muB": {"r²SCAN+rVV10": 0.0, "HSE06+rVV10": 0.0, "rev-vdW-DF2": 0.0, "RPBE": 0.0}, "work_function_of_the_upper_face_eV": 4.75}, "free_atom_moment_muB": {"r²SCAN+rVV10": 6.0, "HSE06+rVV10": 6.0, "rev-vdW-DF2": 6.0, "RPBE": 6.0}, "outcome": "In r²SCAN+rVV10 the cell's moment is 0 μB at the upper landing and 2 at the top, so the barrier assumes that the spin changes freely on the way.", "energies": {"barrier_from_above_eV": {"r²SCAN+rVV10": 1.83, "HSE06+rVV10": 1.7, "rev-vdW-DF2": 2.22, "RPBE": 2.43}, "binding_energy_eV": {"r²SCAN+rVV10": 1.21, "HSE06+rVV10": 1.27, "rev-vdW-DF2": 1.63, "RPBE": 0.39}, "top_over_the_free_atom_eV": {"r²SCAN+rVV10": 0.62, "HSE06+rVV10": 0.43, "rev-vdW-DF2": 0.59, "RPBE": 2.04}, "deepest_minimum_over_the_solid_metal_eV": {"r²SCAN+rVV10": 7.15}, "top_over_the_solid_metal_eV": {"r²SCAN+rVV10": 8.98}}, "agreement": {"barrier_from_above": "The 4 functionals span 0.73 eV (40% of r²SCAN+rVV10's value), and agree on the sign.", "binding_energy": "The 4 functionals span 1.24 eV (102% of r²SCAN+rVV10's value), and agree on the sign.", "top_over_the_free_atom": "The 4 functionals span 1.61 eV (260% of r²SCAN+rVV10's value), and agree on the sign."}, "rates": {"about": "log₁₀ of the passages a second of an atom at the upper landing, by Arrhenius's law with an assumed, and not calculated, attempt frequency of 10¹³ per second. It leaves out getting away on the far side, and the atom's leaving by easier ways.", "at_100_C": {"r²SCAN+rVV10": -11.7, "HSE06+rVV10": -10.0, "rev-vdW-DF2": -17.0, "RPBE": -19.8, "spread_in_decades": 9.9}, "at_400_C": {"r²SCAN+rVV10": -0.7, "HSE06+rVV10": 0.3, "rev-vdW-DF2": -3.6, "RPBE": -5.2, "spread_in_decades": 5.5}}, "landing_from_above": {"height_A": 1.05, "nearest_neighbours_A": {"C": [1.95, 1.95, 1.97, 1.97, 2.34, 2.34]}, "guest_hirshfeld_moment_muB": 0.3, "guest_bader_charge_e": 1.53, "sheet_bonds_opened": ["C–C from 1.50 to 2.55 Å", "C–C from 1.50 to 2.55 Å"], "largest_move_of_a_sheet_atom_A": 1.08, "cell_moment_muB": {"r²SCAN+rVV10": 0.0, "HSE06+rVV10": 0.0, "rev-vdW-DF2": 0.0, "RPBE": 0.0}, "work_function_of_the_upper_face_eV": 4.42}, "top_of_the_path": {"height_A": -0.04, "nearest_neighbours_A": {"C": [1.99, 2.0, 2.0, 2.01, 2.04, 2.05]}, "guest_hirshfeld_moment_muB": 1.17, "guest_bader_charge_e": 1.68, "sheet_bonds_opened": ["C–C from 1.50 to 2.54 Å", "C–C from 1.50 to 2.73 Å", "C–C from 1.50 to 2.69 Å"], "largest_move_of_a_sheet_atom_A": 0.84, "cell_moment_muB": {"r²SCAN+rVV10": 2.0, "HSE06+rVV10": 2.0, "rev-vdW-DF2": 1.84, "RPBE": 1.96}, "about_the_moments": "On the finer k-mesh r²SCAN+rVV10 gives the cell 1.76 μB, so these moments, and the splitting of any levels, come partly from the coarser one.", "work_function_of_the_upper_face_eV": 4.47, "energy_of_bending_the_sheet_alone_eV": 10.52}, "path": {"about": "From above to below, in r²SCAN+rVV10, without the finer mesh. Energies count from the landing from above, and the images' include the smearing's entropy.", "steps": [{"minimum_eV": 0.0, "height_A": 1.05, "nearest_neighbours_A": {"C": [1.95, 1.95, 1.97, 1.97, 2.34, 2.34]}}, {"hop": "climbed", "top_eV": 1.85, "images_height_A": [1.05, 0.81, -0.04, -0.76, -0.85, -1.05], "images_eV": [0.0, 0.83, 1.85, 0.98, 0.78, 0.0], "images_cell_moment_muB": [0.0, 1.2, 2.0, 1.6, 1.1, 0.0]}, {"minimum_eV": 0.0, "height_A": -1.05, "nearest_neighbours_A": {"C": [1.95, 1.95, 1.97, 1.97, 2.34, 2.34]}}]}, "structures": {"about": "Cartesian positions in Å, from r²SCAN+rVV10, of the guest and of 24 of the sheet's atoms about its way.", "cell": [[15.612, 0.0, 0.0], [-7.806, 13.521, 0.0], [0.0, 0.0, 14.0]], "empty": ["C 0.00 1.50 0.00", "C 1.30 0.75 0.00", "C -1.30 3.76 0.00", "C 0.00 3.00 0.00", "C 2.60 -3.00 0.00", "C 1.30 -0.75 0.00", "C 2.60 -1.50 0.00", "C 2.60 1.50 0.00", "C 3.90 0.75 0.00", "C 1.30 3.76 0.00", "C 2.60 3.00 0.00", "C 3.90 -0.75 0.00", "C -3.90 0.75 0.00", "C -2.60 -3.00 0.00", "C -1.30 -3.76 0.00", "C -3.90 -0.75 0.00", "C -2.60 -1.50 0.00", "C -2.60 1.50 0.00", "C -1.30 0.75 0.00", "C -2.60 3.00 0.00", "C 0.00 -3.00 0.00", "C 1.30 -3.76 0.00", "C -1.30 -0.75 0.00", "C 0.00 -1.50 0.00"], "landing_from_above": ["W 0.09 0.16 1.26", "C 0.39 2.04 0.84", "C 1.58 1.36 0.84", "C -1.26 3.84 0.10", "C 0.10 3.29 0.27", "C 2.57 -3.06 -0.05", "C 1.16 -1.06 0.14", "C 2.55 -1.58 0.02", "C 2.80 1.74 0.27", "C 3.95 0.82 0.09", "C 1.39 3.96 0.08", "C 2.73 3.18 0.08", "C 3.86 -0.73 0.06", "C -3.94 0.70 -0.05", "C -2.68 -3.12 -0.09", "C -1.36 -3.88 -0.09", "C -3.97 -0.83 -0.06", "C -2.73 -1.66 -0.07", "C -2.64 1.42 0.02", "C -1.50 0.48 0.14", "C -2.56 2.97 0.06", "C -0.08 -3.19 -0.07", "C 1.27 -3.86 -0.06", "C -1.46 -0.97 -0.06", "C -0.11 -1.75 -0.06"], "top_of_the_path": ["W 0.06 -0.06 -0.05", "C 0.35 1.93 0.32", "C 1.50 1.25 0.40", "C -1.30 3.84 0.08", "C 0.07 3.28 0.17", "C 2.73 -3.18 -0.16", "C 1.52 -1.28 -0.61", "C 2.80 -1.72 -0.28", "C 2.79 1.71 0.17", "C 3.97 0.79 0.01", "C 1.39 3.95 0.11", "C 2.72 3.18 0.09", "C 3.97 -0.80 -0.08", "C -4.12 0.77 0.07", "C -2.67 -3.04 -0.02", "C -1.29 -3.84 -0.10", "C -4.12 -0.77 0.05", "C -2.87 -1.56 0.10", "C -2.87 1.58 0.10", "C -1.84 0.66 0.15", "C -2.68 3.05 0.07", "C 0.09 -3.28 -0.28", "C 1.39 -3.96 -0.16", "C -1.83 -0.67 0.28", "C 0.35 -1.96 -0.61"]}, "run_times": ["relaxation with r²SCAN+rVV10 in our DFT code (2 atoms): 4 s on 8 vCPUs (AMD EPYC).", "starting structures, relaxed by the learned potential PET-MAD-S 1.6 (72 atoms): 51 s on 4 vCPUs (AMD EPYC).", "r²SCAN+rVV10 relaxations in our DFT code, with searches for lower electronic states, 8 runs (72 to 73 atoms): 77 to 569 s each on 16 vCPUs (AMD EPYC, AMD EPYC 9755, Intel Xeon).", "a search for resting places and paths, by the learned potential PET-MAD-S 1.6 (73 atoms): 1,025 s on 8 vCPUs (Intel Xeon).", "r²SCAN+rVV10 climbing elastic band in our DFT code, with a search for lower electronic states at its top, 3 runs (73 atoms): 1,052 to 1,663 s each on 16 vCPUs (AMD EPYC).", "single points in our DFT code, with searches for lower electronic states, by r²SCAN+rVV10, rev-vdW-DF2, RPBE, 5 runs (1 to 73 atoms): 28 to 862 s each on 16 vCPUs (AMD EPYC, Intel Xeon, Intel Xeon Platinum 8488C).", "HSE06+rVV10 single point in our DFT code, started from r²SCAN+rVV10's, with searches for lower electronic states, 2 runs (73 atoms): 33 to 36 s each on one H100.", "single points in our DFT code, with searches for lower electronic states, by r²SCAN+rVV10 (72 atoms): 124 s on 16 vCPUs (AMD EPYC).", "HSE06+rVV10 single point in our DFT code, started from r²SCAN+rVV10's, with searches for lower electronic states, 2 runs (1 to 72 atoms): 19 to 25 s each on one H200.", "r²SCAN+rVV10 relaxation of the solid metal in our DFT code (1 atoms): 7 s on 8 vCPUs (AMD EPYC)."]}